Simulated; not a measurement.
{"formula": "SrLaAuSe2S", "space_group": "Cmcm", "property": "band gap under pressure", "method": {"name": "r²SCAN+rVV10, from cells of slightly less and more volume with the shape and atoms relaxed, at 0 K", "program": "dft", "known_error": "In our tests of r²SCAN on nine mostly stiff crystals without moments, the gap's dE/d ln V was on average 1.0 eV from the measured one and its dE/dP 7 meV per GPa, though a soft crystal's error per GPa can be many times that."}, "notes": ["The slopes leave out spin–orbit coupling, which can change them.", "The remaining notes are on the crystal's structure and ground state.", "The gap in r²SCAN+rVV10 is typically 20 to 30% too narrow, by our tests."], "caution": "Some of these results are doubtful; see the notes after them.", "values": {"gap_slope_with_pressure_meV_per_GPa": 15.0, "gap_slope_with_log_volume_eV": -0.82, "least_direct_gap_slope_with_log_volume_eV": -0.82, "hydrostatic_bulk_modulus_GPa": 54.8}, "structure": {"cell": {"a": 4.209, "b": 13.619, "c": 10.739}, "sites": [["Sr", "4c", 0, 0.2572, 0.25], ["La", "4a", 0, 0, 0], ["Au", "4c", 0, 0.5266, 0.25], ["Se", "8f", 0, 0.3492, 0.5653], ["S", "4c", 0, 0.9156, 0.25]], "relaxed_in": "r²SCAN+rVV10", "starting_structure": "a calculated one from the Open Quantum Materials Database"}, "ground_state": {"method": "r²SCAN+rVV10", "program": "dft", "energy_above_hull_meV_per_atom": 78, "band_gap_eV": 1.58, "band_gap_with_spin_orbit_eV": 1.53, "magnetic_order": "none"}, "notes_on_the_results": {"notes": ["With 2% less and more volume (steps of 0.02 in ln V), and the shape and atoms relaxed, the pressure changes by +1.15 and −1.04 GPa, which is a bulk modulus of 54.8 GPa. Each 1% of volume changes a by 0.28%, b by 0.40% and c by 0.32%.", "The r²SCAN+rVV10 gap changes by +16 meV when squeezed and by −17 meV when stretched, so dE/d ln V is −0.82 eV and dE/dP is 15.0 meV per GPa.", "The gap stays direct, so the least direct gap has nearly the same slope.", "A slope of under 1 eV in the volume is within the method's error, so even its sign is unsure."]}, "run_times": {"this_property": ["r²SCAN+rVV10 relaxation in a fixed cell, 6 runs (12 atoms, 144 k-points): from 11 s to 23 s (both of those: 5 steps) on 16 vCPUs (AMD EPYC), summing to 1.7 min.", "r²SCAN+rVV10 single point with band energies, 2 runs (12 atoms, 48 k-points, bands at 31 k-points): 18 to 22 s each on 4 vCPUs (AMD EPYC).", "r²SCAN+rVV10 single point with band energies (12 atoms, 48 k-points, bands at 54 k-points): 11 s on 16 vCPUs (AMD EPYC).", "Together these used 32 vCPU-minutes."]}}